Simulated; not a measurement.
{"formula": "Cs3Au2I7", "space_group": "I4/mmm", "property": "Bader charges", "method": {"name": "r²SCAN+rVV10, with Bader's analysis of the density", "program": "our DFT code", "known_error": "In our tests on over 100 crystals, our DFT code's and VASP's mean charges of an element differed by 0.01 e in the median, and by about 0.3 e at most, in perchlorates, where our DFT code's match a calculation with all the electrons."}, "notes": ["Sites are numbered by element in the order of the structure's list, and are given only where an element's atoms differ by 0.05 e or more.", "A Bader charge is not an oxidation state: in a salt it's usually smaller, and in an alloy it also counts how the atoms share the space.", "Our own script averages the atoms' charges, and gives any maximum of the density on a bond between two like atoms of a non-metal or metalloid to those atoms.", "Electrons between the atoms, as in an electride, count as an atom's unless the density has a maximum there.", "The values leave out spin–orbit coupling."], "caution": "The crystal's structure or ground state is in some doubt; see the notes after the results.", "structure": {"cell": {"a": 5.765, "c": 29.715}, "sites": [["Cs", "2a", 0, 0, 0], ["Cs", "4e", 0, 0, 0.1792], ["Au", "4e", 0, 0, 0.4039], ["I", "2b", 0, 0, 0.5], ["I", "4e", 0, 0, 0.3073], ["I", "8g", 0, 0.5, 0.0917]], "relaxed_in": "r²SCAN+rVV10", "starting_structure": "a calculated one from the Alexandria database"}, "values": {"mean_charges_e": {"Cs": 0.83, "Au": 0.11, "I": -0.39}, "charges_of_unlike_sites_e": {"I1": -0.23, "I2": -0.55, "I3": -0.34}, "mean_basin_volumes_Å3": {"Cs": 39.6, "Au": 21.7, "I": 45.6}}, "ground_state": {"method": "r²SCAN+rVV10", "program": "our DFT code", "energy_above_hull_meV_per_atom": 41, "magnetic_order": "none"}, "notes_on_the_results": {"notes": ["The basins leave out 2% of the cell, where the density is under 0.001 electrons per bohr³.", "The remaining notes are on the crystal's structure and ground state.", "In our runs, under 1% of the halogen-rich crystals that began from a measured structure were metals without moments. So the real crystal may distort, split its valences or take moments, and have a gap, though HSE06 seldom opened one in such a metal's own structure."]}, "run_times": {"this_property": ["Our DFT code, r²SCAN+rVV10 single point with Bader charges (12 atoms, 243 k-points): 21 s on 16 vCPUs (Intel Xeon)."]}}